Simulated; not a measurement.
{"material": "amorphous Ti₀.₉B₀.₁O₁.₉₅ on GaN", "family": "amorphous insulators on GaN and silicon carbide", "design": {"channel": "GaN", "host": "Ti", "guest": "B", "share": 0.1, "nitrogen": 0}, "what": "one cell of amorphous Ti₀.₉B₀.₁O₁.₉₅", "formula": "Ti32B4O70", "method": "Quenched from the melt with the learned potential PET-MAD, which also gave the vibrations, and relaxed with its cell in r²SCAN (our DFT code). The gap with vibrations is from one snapshot, so its difference from the gap at rest is noisy. A gap is at Γ. It passes over one filled level for every 20 anions, and up to as many empty ones that are spread over fewer than ten atoms. The number of empty levels that are passed over is 0 in r²SCAN, 0 in HSE06, and in dielectric-dependent PBE0 0 at rest and 1 in the snapshot. So those four gaps may not all end on the same level. With no empty level passed over in each, and the same filled ones, the gaps would be 3.33, 4.53, 5.21 and 4.71 eV. Our DFT code is version 0.2.0, and VASP is version 6.6.1, in our patched build r10. PET-MAD gives forces in two ways, as the gradient of its energy and by a quicker direct prediction, which needn't agree with it. This cell was quenched with the gradient, and the glasses in the method's own check against measurements with the direct forces. The optical permittivity is from r²SCAN in VASP.", "check_against_measurements": {"summary": "Barriers for holes were compared with 18 photoemission values from three groups, mostly of simple oxides on GaN. A change of insulator within one group's values was 0.63 eV off, against 1.03 eV for predicting no change, but among the metal oxides alone it was hardly better than predicting no change. Barriers for electrons failed the same check (1.6 eV off, no better than no change), and oxynitrides, the interface's own dipole and the other properties are unchecked.", "properties": {"barrier for holes": {"bar": "missed, with an error in a change of 0.63 eV, where 0.5 was allowed and predicting no change gives 1.03", "least_change_taken_as_resolved": "0.65 eV"}}, "failed": {"barrier for electrons": "an error in a change of 1.63 eV, against a bar of 0.50 and 1.60 for predicting no change"}}, "known_limit": "Against 12 measured cases on GaN and SiC, ten of this method's conduction edges were within about 0.8 eV, as often high as low. MgO's was about 3 eV too low, and that of an oxide of Al and Ti 1.5 eV too high. So a change in the barrier for electrons between insulators was no better than predicting none.", "caveats": ["By our own rule, a cell is partly crystallised if its cations' strongest Bragg peak is over half a perfect crystal's. Glassy ones have 0.15 to 0.4 of it, and some lie between.", "The hybrid's gaps of these glasses can miss those of real films by about 2 eV either way. Silica's is 9.9 eV against a measured 8.9 (Afanas'ev and Stesmans, 2000), and MgO's barriers on GaN are 2.3 eV for holes and 0.1 for electrons, against a measured 1.2 and 2.8 (Supardan and colleagues, 2019)."], "quench_ps": 14.7, "partly_crystallised": false, "density_g_cm3": 2.953, "optical_permittivity_zz": 4.152, "gap_ev": {"r2scan": 3.333, "hse06": 4.532, "dielectric_dependent_pbe0": 5.21, "dielectric_dependent_pbe0_with_vibrations": 4.951}, "cations": {"B": {"anions_around": 3.0, "median_bond_angstrom": 1.38}, "Ti": {"anions_around": 5.031, "median_bond_angstrom": 1.888}}, "largest_force_left_ev_angstrom": 0.054, "structure_from_learned_potential": {"lattice_angstrom": [[11.513, 0.0, 0.0], [0.0, 11.513, 0.0], [0.0, 0.0, 11.513]], "sites_fractional": [["O", 0.3467, 0.5471, 0.1461], ["O", 0.6671, 0.8171, 0.7567], ["O", 0.8425, 0.4192, 0.1558], ["O", 0.1253, 0.9033, 0.2598], ["O", 0.1845, 0.1542, 0.09], ["O", 0.68, 0.7781, 0.3079], ["Ti", 0.6187, 0.6597, 0.2273], ["Ti", 0.4487, 0.8789, 0.0698], ["Ti", 0.55, 0.3667, 0.6237], ["O", 0.496, 0.7355, 0.1428], ["Ti", 0.6446, 0.095, 0.1258], ["O", 0.6113, 0.2951, 0.8812], ["O", 0.8989, 0.7478, 0.8577], ["Ti", 0.9994, 0.425, 0.1253], ["Ti", 0.3479, 0.1433, 0.0434], ["O", 0.6796, 0.1255, 0.5261], ["Ti", 0.5379, 0.4827, 0.3911], ["O", 0.5666, 0.9485, 0.1672], ["O", 0.6363, 0.4838, 0.5234], ["O", 0.2862, 0.5212, 0.8972], ["Ti", 0.4056, 0.2703, 0.3493], ["Ti", 0.0721, 0.8333, 0.5957], ["Ti", 0.7924, 0.5335, 0.5474], ["O", 0.0381, 0.3207, 0.2661], ["O", 0.091, 0.2721, 0.5205], ["O", 0.3488, 0.9978, 0.0994], ["Ti", 0.0407, 0.6513, 0.2275], ["O", 0.4736, 0.6132, 0.3244], ["O", 0.8023, 0.6616, 0.4641], ["O", 0.856, 0.2473, 0.8607], ["B", 0.8857, 0.0143, 0.0385], ["O", 0.3589, 0.8291, 0.3161], ["O", 0.7788, 0.9511, 0.3846], ["O", 0.9962, 0.5242, 0.2965], ["Ti", 0.8457, 0.7976, 0.3948], ["O", 0.5191, 0.146, 0.0393], ["Ti", 0.0393, 0.4085, 0.4165], ["O", 0.6768, 0.5196, 0.2995], ["O", 0.7059, 0.643, 0.0985], ["B", 0.6663, 0.5691, 0.013], ["O", 0.9594, 0.0406, 0.1298], ["O", 0.6645, 0.0948, 0.2876], ["O", 0.19, 0.7478, 0.5029], ["Ti", 0.0946, 0.1108, 0.4616], ["Ti", 0.5266, 0.0783, 0.544], ["Ti", 0.7853, 0.1246, 0.4104], ["B", 0.9642, 0.2937, 0.8818], ["O", 0.9241, 0.9626, 0.9413], ["O", 0.1497, 0.7503, 0.9204], ["O", 0.5442, 0.9422, 0.4547], ["Ti", 0.1726, 0.6014, 0.5904], ["O", 0.785, 0.2753, 0.3493], ["Ti", 0.58, 0.9436, 0.7906], ["Ti", 0.0214, 0.8487, 0.8786], ["O", 0.3156, 0.6087, 0.6598], ["O", 0.1368, 0.9141, 0.0264], ["O", 0.4814, 0.4508, 0.729], ["O", 0.4288, 0.1425, 0.4389], ["O", 0.6734, 0.0686, 0.7933], ["O", 0.6765, 0.2605, 0.1244], ["O", 0.1947, 0.6899, 0.2747], ["O", 0.9115, 0.4387, 0.5035], ["Ti", 0.1879, 0.2613, 0.2274], ["Ti", 0.2965, 0.4517, 0.0369], ["O", 0.2588, 0.3299, 0.3538], ["O", 0.3, 0.3075, 0.7531], ["O", 0.9393, 0.1043, 0.4555], ["O", 0.1436, 0.5107, 0.4615], ["O", 0.7999, 0.5908, 0.6913], ["O", 0.5372, 0.3556, 0.2889], ["Ti", 0.7187, 0.2245, 0.7904], ["Ti", 0.3215, 0.4804, 0.7508], ["O", 0.1741, 0.3856, 0.112], ["O", 0.0464, 0.277, 0.7955], ["O", 0.1394, 0.1209, 0.3097], ["O", 0.4485, 0.3843, 0.4854], ["O", 0.6861, 0.5972, 0.9011], ["O", 0.4884, 0.2151, 0.6506], ["Ti", 0.3514, 0.1547, 0.7327], ["O", 0.7015, 0.3202, 0.6684], ["O", 0.3, 0.7813, 0.0678], ["Ti", 0.3523, 0.6881, 0.2192], ["O", 0.3588, 0.2128, 0.2069], ["Ti", 0.2166, 0.8407, 0.3717], ["O", 0.0592, 0.6849, 0.6582], ["O", 0.2189, 0.1383, 0.6488], ["O", 0.0327, 0.5793, 0.0883], ["O", 0.0618, 0.9062, 0.7387], ["O", 0.1505, 0.9606, 0.491], ["Ti", 0.7246, 0.3683, 0.239], ["Ti", 0.7639, 0.6948, 0.8025], ["Ti", 0.148, 0.291, 0.6787], ["Ti", 0.559, 0.3188, 0.0208], ["O", 0.3949, 0.3284, 0.0129], ["B", 0.1999, 0.8116, 0.0066], ["O", 0.6031, 0.4731, 0.048], ["O", 0.9307, 0.7587, 0.2709], ["O", 0.9869, 0.351, 0.9822], ["O", 0.3388, 0.1163, 0.8839], ["O", 0.4686, 0.0024, 0.683], ["O", 0.942, 0.841, 0.5122], ["Ti", 0.1126, 0.0169, 0.1532], ["O", 0.1672, 0.453, 0.6784], ["Ti", 0.6254, 0.9336, 0.3256], ["O", 0.5071, 0.9011, 0.9277], ["O", 0.7694, 0.0414, 0.0509]]}, "structure_after_r2scan": {"lattice_angstrom": [[11.261, 0.193, -0.004], [0.193, 11.814, 0.091], [-0.004, 0.091, 11.393]], "sites_fractional": [["O", 0.3485, 0.5541, 0.1359], ["O", 0.6566, 0.8167, 0.7558], ["O", 0.8355, 0.4154, 0.1607], ["O", 0.1325, 0.9219, 0.2481], ["O", 0.1842, 0.1693, 0.0923], ["O", 0.6799, 0.7832, 0.3049], ["Ti", 0.6203, 0.6604, 0.2356], ["Ti", 0.4437, 0.8865, 0.0806], ["Ti", 0.5543, 0.3604, 0.631], ["O", 0.4996, 0.7396, 0.145], ["Ti", 0.644, 0.0972, 0.1333], ["O", 0.619, 0.2851, 0.8836], ["O", 0.8922, 0.7453, 0.8524], ["Ti", 0.9941, 0.425, 0.1231], ["Ti", 0.349, 0.1526, 0.0428], ["O", 0.6893, 0.1157, 0.5365], ["Ti", 0.535, 0.4847, 0.3987], ["O", 0.5602, 0.9557, 0.1748], ["O", 0.6312, 0.4869, 0.5357], ["O", 0.2734, 0.5153, 0.893], ["Ti", 0.41, 0.2741, 0.3506], ["Ti", 0.0808, 0.8304, 0.5915], ["Ti", 0.7872, 0.5428, 0.5439], ["O", 0.0346, 0.3214, 0.2693], ["O", 0.0866, 0.2826, 0.5187], ["O", 0.3315, 0.0049, 0.0993], ["Ti", 0.0381, 0.6466, 0.2136], ["O", 0.4701, 0.6144, 0.3255], ["O", 0.7992, 0.6704, 0.462], ["O", 0.8615, 0.2245, 0.8696], ["B", 0.8898, 0.0157, 0.0338], ["O", 0.3587, 0.8311, 0.3066], ["O", 0.7854, 0.9495, 0.3834], ["O", 0.996, 0.5242, 0.2878], ["Ti", 0.8496, 0.7974, 0.3863], ["O", 0.5183, 0.1458, 0.0388], ["Ti", 0.039, 0.4125, 0.4152], ["O", 0.678, 0.5176, 0.3135], ["O", 0.7051, 0.6275, 0.1069], ["B", 0.663, 0.5641, 0.016], ["O", 0.9768, 0.0513, 0.1067], ["O", 0.662, 0.0941, 0.2957], ["O", 0.1993, 0.7449, 0.4964], ["Ti", 0.1095, 0.1103, 0.4817], ["Ti", 0.5311, 0.0781, 0.5494], ["Ti", 0.7936, 0.1178, 0.4174], ["B", 0.9618, 0.2867, 0.8852], ["O", 0.9144, 0.9526, 0.9386], ["O", 0.1366, 0.7415, 0.9342], ["O", 0.5462, 0.9431, 0.464], ["Ti", 0.1773, 0.6025, 0.581], ["O", 0.7836, 0.2676, 0.3571], ["Ti", 0.5736, 0.9431, 0.796], ["Ti", 0.0141, 0.8441, 0.8735], ["O", 0.3236, 0.595, 0.6516], ["O", 0.1442, 0.9207, 0.9976], ["O", 0.4825, 0.4375, 0.7409], ["O", 0.4343, 0.1477, 0.4442], ["O", 0.6713, 0.0592, 0.7968], ["O", 0.6714, 0.2583, 0.1332], ["O", 0.19, 0.6978, 0.2626], ["O", 0.9063, 0.4464, 0.4995], ["Ti", 0.1867, 0.261, 0.2369], ["Ti", 0.2923, 0.453, 0.0365], ["O", 0.2628, 0.3403, 0.3527], ["O", 0.2977, 0.3045, 0.7414], ["O", 0.9477, 0.1021, 0.4707], ["O", 0.1431, 0.5155, 0.4546], ["O", 0.7965, 0.5918, 0.6905], ["O", 0.5367, 0.3639, 0.2909], ["Ti", 0.7241, 0.2085, 0.7917], ["Ti", 0.3174, 0.4721, 0.7483], ["O", 0.173, 0.3915, 0.1178], ["O", 0.0421, 0.2817, 0.7939], ["O", 0.1581, 0.1336, 0.3346], ["O", 0.453, 0.3794, 0.4921], ["O", 0.6783, 0.6032, 0.9052], ["O", 0.4928, 0.2108, 0.6577], ["Ti", 0.3492, 0.1517, 0.7277], ["O", 0.7087, 0.307, 0.6708], ["O", 0.3014, 0.7871, 0.0636], ["Ti", 0.3516, 0.6872, 0.2123], ["O", 0.3668, 0.2128, 0.2107], ["Ti", 0.2148, 0.8442, 0.3637], ["O", 0.0667, 0.6865, 0.6571], ["O", 0.2118, 0.1399, 0.637], ["O", 0.0202, 0.5741, 0.0765], ["O", 0.0614, 0.9014, 0.7346], ["O", 0.16, 0.9548, 0.4898], ["Ti", 0.7204, 0.3639, 0.249], ["Ti", 0.756, 0.6938, 0.8016], ["Ti", 0.142, 0.3001, 0.6739], ["Ti", 0.561, 0.3187, 0.0203], ["O", 0.3922, 0.3286, 0.0117], ["B", 0.1988, 0.8121, 0.0], ["O", 0.6019, 0.4677, 0.0425], ["O", 0.932, 0.7592, 0.2566], ["O", 0.9803, 0.347, 0.9833], ["O", 0.3353, 0.1246, 0.8824], ["O", 0.4597, 0.006, 0.6875], ["O", 0.9538, 0.8357, 0.4989], ["Ti", 0.1353, 0.0176, 0.1258], ["O", 0.1611, 0.4558, 0.6743], ["Ti", 0.6257, 0.9363, 0.3314], ["O", 0.5026, 0.9078, 0.9376], ["O", 0.7722, 0.0425, 0.0601]]}, "run_times": ["r²SCAN and HSE06 on the channel's crystal in our DFT code (4 atoms): 11 s on 16 vCPUs (Intel Xeon).", "melt and quench of the insulator on the channel with PET-MAD, 10 runs (289 atoms): 703 to 2,804 s each on 16 vCPUs (AMD EPYC, Intel Xeon).", "r²SCAN relaxation of the stack in our DFT code, 10 runs (379 atoms): 392 to 1,318 s each on 16 vCPUs (AMD EPYC, Intel Xeon).", "melt, quench and vibrations of the glass with PET-MAD, on its energy's gradient, 6 runs (106 atoms): 3,892 to 4,094 s each on 4 vCPUs (AMD EPYC).", "r²SCAN relaxation of the glass in our DFT code, 6 runs (106 atoms): 137 to 436 s each on 16 vCPUs (AMD EPYC, Intel Xeon).", "levels of the glass in our DFT code, once with HSE06 and twice with dielectric-dependent PBE0, 6 runs (106 atoms): 332 to 733 s each on 16 vCPUs (AMD EPYC, Intel Xeon)."]}